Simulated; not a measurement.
{"formula": "KNaMnSi4O10", "space_group": "P-1", "property": "Bader charges", "method": {"name": "r²SCAN+U (U = 1.7 eV on Mn), with Bader's analysis of the density", "program": "our DFT code", "known_error": "In our tests on over 100 crystals, our DFT code's and VASP's mean charges of an element differed by 0.01 e in the median, and by about 0.3 e at most, in perchlorates, where our DFT code's match a calculation with all the electrons."}, "notes": ["Sites are numbered by element in the order of the structure's list, and are given only where an element's atoms differ by 0.05 e or more.", "A Bader charge is not an oxidation state: in a salt it's usually smaller, and in an alloy it also counts how the atoms share the space.", "Our own script averages the atoms' charges, and gives any maximum of the density on a bond between two like atoms of a non-metal or metalloid to those atoms.", "The remaining notes are on the crystal's structure and ground state.", "In our tests on oxides of divalent Mn or Ni, the gap in r²SCAN with a U was mostly too narrow, by up to 1.8 eV.", "r²SCAN+U can choose the wrong magnetic order, or give one to a crystal that really has none."], "values": {"mean_charges_e": {"K": 0.89, "Na": 0.9, "Mn": 1.56, "Si": 3.33, "O": -1.67}, "charges_of_unlike_sites_e": {"O1": -1.63, "O2": -1.69, "O3": -1.7, "O4": -1.62, "O5": -1.7, "O6": -1.7, "O7": -1.7, "O8": -1.62, "O9": -1.7, "O10": -1.62}, "mean_basin_volumes_Å3": {"K": 20.2, "Na": 9.3, "Mn": 12.2, "Si": 2.8, "O": 17.8}}, "structure": {"cell": {"a": 7, "b": 8.171, "c": 9.989, "alpha": 105.76, "beta": 99.28, "gamma": 114.69}, "sites": [["K", "2i", 0.1652, 0.2982, 0.491], ["Na", "2i", 0.1604, 0.6257, 0.9105], ["Mn", "2i", 0.3399, 0.3936, 0.0912], ["Si", "2i", 0.0633, 0.8619, 0.2323], ["Si", "2i", 0.2929, 0.677, 0.3695], ["Si", "2i", 0.3686, 0.1347, 0.7684], ["Si", "2i", 0.4622, 0.796, 0.7127], ["O", "2i", 0.0341, 0.2859, 0.9327], ["O", "2i", 0.109, 0.0753, 0.7065], ["O", "2i", 0.1258, 0.7661, 0.3452], ["O", "2i", 0.1939, 0.4619, 0.2561], ["O", "2i", 0.2775, 0.0712, 0.2678], ["O", "2i", 0.328, 0.6838, 0.5367], ["O", "2i", 0.3688, 0.941, 0.784], ["O", "2i", 0.4205, 0.6352, 0.7806], ["O", "2i", 0.4653, 0.1725, 0.6346], ["O", "2i", 0.4996, 0.3216, 0.9167]], "relaxed_in": "r²SCAN+U (U = 1.7 eV on Mn)", "starting_structure": "a measured one from the Crystallography Open Database"}, "ground_state": {"method": "r²SCAN+U", "program": "our DFT code", "energy_above_hull_meV_per_atom": 0, "magnetic_order": "antiferromagnetic"}, "notes_on_the_results": {"notes": ["The basins leave out 2% of the cell, where the density is under 0.001 electrons per bohr³."]}, "run_times": {"this_property": ["Our DFT code, r²SCAN+U single point with Bader charges (34 atoms, 100 k-points, spin-polarised): 2.5 min on 16 vCPUs (AMD EPYC)."]}}